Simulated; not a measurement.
{"formula": "La2Ti2O5Se2", "space_group": "C2/m", "property": "electric field gradients and quadrupole couplings", "method": {"name": "r²SCAN", "program": "dft", "known_error": "In our tests on 74 crystals, 83 quadrupole couplings of various elements lay typically 10% from the measured ones, and within 25% four times in five, though small ones can be far off."}, "notes": ["The gradients are for atoms at rest. Vzz is the tensor's principal value of largest size. A coupling is the size of eQVzz/h, for the isotope's tabulated quadrupole moment Q (Stone, IAEA, INDC(NDS)-0833, 2021). A site's number counts its element's sites in the structure's order."], "values": {"sites": {"La": {"Vzz_1e21_V_per_m2": 7.98, "asymmetry": 0.07, "Vzz_axis": "at 52° to its shortest bond (to O)", "isotope": "139La", "quadrupole_coupling_size_MHz": 39.7, "highest_NQR_line_MHz": 8.51}, "Ti": {"Vzz_1e21_V_per_m2": 2.99, "asymmetry": 0.29, "isotope": "49Ti", "quadrupole_coupling_size_MHz": 17.8, "highest_NQR_line_MHz": 3.79}, "O1": {"Vzz_1e21_V_per_m2": 2.07, "asymmetry": 0.21, "isotope": "17O", "quadrupole_coupling_size_MHz": 1.28, "highest_NQR_line_MHz": 0.381}, "O2": {"Vzz_1e21_V_per_m2": 3.41, "asymmetry": 0.17, "isotope": "17O", "quadrupole_coupling_size_MHz": 2.11, "highest_NQR_line_MHz": 0.629}, "Se": {"Vzz_1e21_V_per_m2": 8.01, "asymmetry": 0.03}}}, "structure": {"cell": {"a": 5.594, "b": 5.588, "c": 12.422, "beta": 102.67}, "sites": [["La", "4i", 0.3429, 0, 0.6853], ["Ti", "4i", 0.0549, 0, 0.1478], ["O", "2a", 0, 0, 0], ["O", "8j", 0.1499, 0.246, 0.8184], ["Se", "4i", 0.2013, 0, 0.4019]], "relaxed_in": "r²SCAN", "starting_structure": "a calculated one from the Alexandria database"}, "ground_state": {"method": "r²SCAN", "program": "dft", "energy_above_hull_meV_per_atom": 42, "magnetic_order": "none"}, "notes_on_the_results": {"notes": ["The remaining notes are on the crystal's structure and ground state.", "At its size, the gap in r²SCAN is typically 20 to 40% too narrow, by our tests, and can be under half the real one."]}, "run_times": {"this_property": ["r²SCAN single point with electric field gradients (11 atoms, 256 k-points): 21 s on 4 vCPUs (AMD EPYC)."]}}